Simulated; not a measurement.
{"formula": "SrMnGe2S6", "space_group": "C2/c", "property": "Bader charges", "method": {"name": "r²SCAN+rVV10, with Bader's analysis of the density", "program": "our DFT code", "known_error": "In our tests on over 100 crystals, our DFT code's and VASP's mean charges of an element differed by 0.01 e in the median, and by about 0.3 e at most, in perchlorates, where our DFT code's match a calculation with all the electrons."}, "notes": ["Sites are numbered by element in the order of the structure's list, and are given only where an element's atoms differ by 0.05 e or more.", "A Bader charge is not an oxidation state: in a salt it's usually smaller, and in an alloy it also counts how the atoms share the space.", "Our own script averages the atoms' charges, and gives any maximum of the density on a bond between two like atoms of a non-metal or metalloid to those atoms.", "The remaining notes are on the crystal's structure and ground state.", "Without a U, the gap in r²SCAN+rVV10 of a compound with moments on an open d shell can be several times too narrow.", "r²SCAN+rVV10 can choose the wrong magnetic order, or give one to a crystal that really has none."], "structure": {"cell": {"a": 12.637, "b": 12.204, "c": 6.786, "beta": 109.22}, "sites": [["Sr", "4e", 0, 0.1241, 0.25], ["Mn", "4e", 0, 0.7651, 0.25], ["Ge", "8f", 0.198, 0.4262, 0.2104], ["S", "8f", 0.1171, 0.0793, 0.6883], ["S", "8f", 0.1334, 0.2661, 0.081], ["S", "8f", 0.1324, 0.4345, 0.4862]], "relaxed_in": "r²SCAN+rVV10", "starting_structure": "a calculated one from the Alexandria database"}, "values": {"mean_charges_e": {"Sr": 1.56, "Mn": 1.23, "Ge": 1.44, "S": -0.95}, "charges_of_unlike_sites_e": {"S1": -1.06, "S2": -1.0, "S3": -0.77}, "mean_basin_volumes_Å3": {"Sr": 18.8, "Mn": 15.3, "Ge": 13.4, "S": 31.0}}, "ground_state": {"method": "r²SCAN+rVV10", "program": "our DFT code", "energy_above_hull_meV_per_atom": 109, "magnetic_order": "antiferromagnetic"}, "run_times": {"this_property": ["Our DFT code, r²SCAN+rVV10 single point with Bader charges (20 atoms, 75 k-points, spin-polarised): 69 s on 16 vCPUs (AMD EPYC)."]}}